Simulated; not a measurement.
{"formula": "La5InAl5", "space_group": "P-6m2", "property": "phonon-limited electrical resistivity", "method": {"name": "Harmonic phonons and their coupling to the electrons by linear response in r²SCAN, without spin–orbit coupling, and then the Boltzmann equation, whose result our own script scales to the converged plasma energy", "program": "dft", "known_error": "In our tests it gave 0.35 to 1.6 times the measured resistivities of 37 compounds, and typically 0.85 times."}, "notes": ["The mesh of phonons stands for a supercell 11 Å wide. The electrons' smearing of 0.4 eV, with which the phonons were calculated, can hide a weak charge-density wave. For the sums over the Fermi surface, the phonons and their coupling were interpolated onto a much denser mesh.", "The resistivity that is given without an axis is the inverse of the conductivity's mean over directions, the mean free path is a mean too, and the plasma energy a root mean square.", "In our tests on 20 superconductors, λ in r²SCAN was typically 1.5 times the value inferred from experiment."], "caution": "Some of these results are doubtful; see the notes after them.", "values": {"resistivity_300K_microohm_cm": 140, "resistivity_by_axis_300K_microohm_cm": {"a": 140, "c": 150}, "resistivity_rise_300K_percent_per_K": 0.35, "resistivity_77K_microohm_cm": 27, "resistivity_of_8nm_wire_along_best_of_three_axes_300K_microohm_cm": 170, "current_weighted_mean_free_path_300K_nm": 2.4, "drude_lifetime_300K_fs": 7.7, "electronic_thermal_conductivity_by_wiedemann_franz_300K_W_per_m_K": 5.2, "plasma_energy_eV": 2.1, "plasma_energy_by_axis_eV": {"a": 2.1, "c": 2.1}, "root_mean_square_fermi_speed_1e6_m_per_s": 0.28, "states_of_both_spins_at_fermi_level_per_eV_per_atom": 0.6, "electron_phonon_coupling_lambda": 0.49, "transport_electron_phonon_coupling": 0.51, "phonon_energy_below_which_half_of_the_transport_coupling_lies_meV": 10, "phonon_energy_below_which_half_of_the_resistivity_at_77K_lies_meV": 8.2}, "structure": {"cell": {"a": 5.662, "c": 10.54}, "sites": [["La", "1a", 0, 0, 0], ["La", "2h", "1/3", "2/3", 0.3217], ["La", "2i", "2/3", "1/3", 0.2054], ["In", "1c", "1/3", "2/3", 0], ["Al", "2g", 0, 0, 0.2956], ["Al", "3k", 0.8277, 0.1723, 0.5]], "relaxed_in": "r²SCAN", "starting_structure": "a guess, made by putting other elements into another crystal's structure, and relaxing or resizing it with learned potentials"}, "ground_state": {"method": "r²SCAN", "program": "dft", "energy_above_hull_meV_per_atom": 0, "magnetic_order": "none"}, "notes_on_the_results": {"notes": ["The density of states is averaged over much less than 0.1 eV, and a mean over that range differs from it.", "In μΩ cm, the resistivity is 1207 times the transport coupling, λ_tr, over the square of the plasma energy in eV, times 0.97 for how fully 300 K excites the phonons, and times 1.06 for the rest: the current favours the states that scatter least, and the bands change within kT of the Fermi level. The rise with temperature and the value at 77 K are by Ziman's formula, which at 77 K lay 10 to 80% above the full Boltzmann equation in our tests.", "The mean free path is so short that a real crystal's resistivity would begin to saturate, below the value given. The wire is a square one along a, the best of three directions at right angles, whose walls scatter every electron diffusely. Wires in other directions may differ: in our two tests on cubic metals, they gave up to 7% more in NiAl, and about twice as much in ReO₃.", "The mean free path isn't scaled to the converged plasma energy, and its convergence with the mesh for the Fermi surface wasn't checked. With an eighth of the points on the mesh for the Fermi surface, the resistivity comes out within 1%, and the wire's differs by 1%. The full mesh's density of states is within 3% of the converged one. The phonons' own mesh wasn't refined."]}, "run_times": {"this_property": ["r²SCAN single point, 2 runs (11 atoms): 16 s (48 k-points) and 29 s (405 k-points) on 4 vCPUs (Intel Xeon).", "r²SCAN relaxation (11 atoms, 196 k-points, 2 steps): 9 s on 16 vCPUs (Intel Xeon).", "r²SCAN DFPT electron–phonon coupling with its ground state, Boltzmann resistivity and Eliashberg equations (11 atoms, 6×6×6 k-mesh, 2×2×2 q-mesh, 16×16×16 fine k- and q-mesh): 17 min on 60 vCPUs (Intel Xeon).", "Together these used 17 vCPU-hours."]}}